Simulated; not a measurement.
{"formula": "Cs3SnPSe7", "space_group": "P-1", "property": "relaxed structure and formation energy", "method": {"name": "r²SCAN+rVV10", "program": "dft"}, "notes": ["The values with spin–orbit coupling rest on a further run, with no atom moved. All the others leave it out.", "The hull is built from a list of measured and predicted phases of these elements, in the same method. Most of those were relaxed by a learned potential and then loosely by DFT, which in a few left the potential's cell as it was.", "A label such as Cs1 counts that element's sites, in the structure's order.", "Our list of phases has no other structure of this formula, so none was compared.", "The gap in r²SCAN+rVV10 is typically 20 to 30% too narrow, by our tests."], "values": {"formation_energy_eV_per_atom": -0.863, "energy_above_hull_meV_per_atom": 0, "cohesive_energy_eV_per_atom": 3.22, "band_gap_eV": 1.86, "gap_is_direct": false, "least_direct_gap_eV": 1.91, "density_g_per_cm3": 4.36, "volume_Å3_per_atom": 34.91, "magnetic_order": "none", "formation_energy_with_spin_orbit_eV_per_atom": -0.862, "band_gap_with_spin_orbit_eV": 1.85, "least_direct_gap_with_spin_orbit_eV": 1.89, "dimensions_of_bonding": 3, "is_polar": false, "nearest_neighbours_Å": {"P–Se": 2.16, "Se–Se": 2.34, "Sn–Se": 2.45, "Cs–Se": 3.59}, "neighbours": {"Cs1": "9 Se at 3.59 to 4.19 Å [1 more Se at 4.77 Å]", "Cs2 and Cs3": "9 Se at 3.65 to 3.90 Å [more Se from 4.62 Å]", "Sn": "4 Se at 2.45 to 2.63 Å [SnSe₄, with angles of 89 to 119°]", "P": "4 Se at 2.16 to 2.30 Å", "Se1": "1 P at 2.30 Å, 1 Se at 2.34 Å (P–Se–Se 103°) and 4 Cs at 3.68 to 4.19 Å", "Se2": "1 Se at 2.34 Å, 1 Sn at 2.59 Å (Se–Se–Sn 104°) and 3 Cs (1 at 3.73, 1 at 3.83 and 1 at 3.90 Å)", "Se3": "1 P at 2.19 Å and 5 Cs at 3.67 to 3.88 Å", "Se4 and Se7": "1 P at 2.16 to 2.17 Å and 4 Cs at 3.59 to 4.02 Å", "Se5": "2 Sn at 2.56 and 2.63 Å (86° apart) and 2 Cs at 3.65 and 3.86 Å", "Se6": "1 Sn at 2.45 Å and 5 Cs at 3.70 to 3.87 Å"}, "shortest_distances_of_other_pairs_Å": {"Sn–Sn": 3.55, "Cs–P": 4.08}, "lowest_mixture_of_other_formulas": [{"formula": "Cs4P2Se9", "space_group": "C2/c", "share_of_atoms": 0.417, "formation_energy_eV_per_atom": -0.837, "structure_is_from": "the Materials Project"}, {"formula": "CsSnSe3", "space_group": "P-1", "share_of_atoms": 0.417, "formation_energy_eV_per_atom": -0.817, "structure_is_from": "the Materials Project"}, {"formula": "Cs4P2Se6", "space_group": "P2_1/c", "share_of_atoms": 0.167, "formation_energy_eV_per_atom": -1.017, "structure_is_from": "OQMD"}], "energy_above_that_mixture_meV_per_atom": -4}, "measured": ["Measured: band gap 2.09 eV (triclinic).", "Measured: density 4.297 g/cm³ (triclinic, single crystal, X-ray density).", "Measured: density 4.297 g/cm³ (triclinic, calculated from X-ray cell)."], "structure": {"cell": {"a": 7.445, "b": 9.86, "c": 12.356, "alpha": 80.39, "beta": 88.39, "gamma": 69.61}, "sites": [["Cs", "2i", 0.0616, 0.466, 0.303], ["Cs", "2i", 0.3294, 0.8787, 0.0971], ["Cs", "2i", 0.374, 0.8133, 0.4786], ["Sn", "2i", 0.4042, 0.5761, 0.8646], ["P", "2i", 0.2214, 0.0631, 0.7214], ["Se", "2i", 0.0272, 0.9299, 0.703], ["Se", "2i", 0.0682, 0.7737, 0.8727], ["Se", "2i", 0.1308, 0.1982, 0.5589], ["Se", "2i", 0.1439, 0.1762, 0.8601], ["Se", "2i", 0.316, 0.4064, 0.029], ["Se", "2i", 0.4685, 0.4791, 0.692], ["Se", "2i", 0.4868, 0.0933, 0.2636]], "relaxed_in": "r²SCAN+rVV10", "before_relaxation": {"source": "a calculated one from the Materials Project", "space_group": "P-1", "cell": {"a": 7.745, "b": 10.249, "c": 12.763, "alpha": 79.53, "beta": 88.33, "gamma": 69.68}, "sites": [["Cs", "2i", 0.0567, 0.4713, 0.3], ["Cs", "2i", 0.3306, 0.8807, 0.0985], ["Cs", "2i", 0.3733, 0.8121, 0.4785], ["Sn", "2i", 0.4049, 0.5765, 0.8664], ["P", "2i", 0.2196, 0.0583, 0.722], ["Se", "2i", 0.0321, 0.9262, 0.7062], ["Se", "2i", 0.0765, 0.7694, 0.8724], ["Se", "2i", 0.1334, 0.1913, 0.5622], ["Se", "2i", 0.1436, 0.1685, 0.8566], ["Se", "2i", 0.3259, 0.4049, 0.0273], ["Se", "2i", 0.469, 0.4835, 0.6977], ["Se", "2i", 0.4968, 0.0927, 0.2636]]}}, "notes_on_the_results": {"notes": ["DFT reaches this structure both by itself and after a learned potential has taken the relaxation's first steps. No distortion of lower symmetry was looked for, except any that an order of spins or orbitals brings, so the crystal may be unstable against one.", "Through its 4 Se, Sn shares an edge with 1 Sn. Through its 4 Se, P shares no corner. That count leaves out Cs.", "The formation energy is relative to bcc Cs, grey Sn, black P (measured enthalpies usually start from red P or else from white P, which lies higher) and trigonal Se.", "No moments survive from a start with parallel spins.", "The band gap is indirect, from the zone-boundary point k = (0.5, 0.5, 0.5) to Γ. The least direct gap lies at a point near k = (0.02, 0.08, −0.09). Here k is in the reciprocal axes of the conventional cell."], "on_the_method": {"known_error": "On compounds with a large volume per atom in our tests, it missed measured formation enthalpies by 0.06 eV per atom and volumes by 1.7% on average. Its competing phases and elements may have used any of our builds. Put on one zero, their energies agreed within 0.13 meV per atom in nine of ten, but about one magnetic run in fifty ended in another state."}}, "run_times": {"relaxation_and_ground_state": ["The learned potential PET-MAD, first guess at the structure, which DFT may not use (24 atoms): 20 s on 4 vCPUs (Intel Xeon).", "r²SCAN+rVV10 single point, 3 runs (24 atoms): from 17 s (12 k-points, spin-polarised) to 28 s (60 k-points) on 16 vCPUs (AMD EPYC), summing to 63 s.", "r²SCAN+rVV10 single point (24 atoms, 8 k-points): 20 s on 4 vCPUs (AMD EPYC).", "r²SCAN+rVV10 relaxation, 2 runs (24 atoms): 25 s (8 k-points, 8 steps) and 39 s (12 k-points, 10 steps) on 16 vCPUs (AMD EPYC).", "r²SCAN+rVV10 single point with band energies, 3 runs (24 atoms, 12 k-points): from 13 s (bands at 15 k-points) to 46 s (bands at 69 k-points) on 16 vCPUs (AMD EPYC), summing to 77 s.", "r²SCAN+rVV10+SOC single point with band energies (24 atoms, 8 k-points, bands at 14 k-points): 39 s on 16 vCPUs (AMD EPYC).", "Together these used 67 vCPU-minutes."]}}